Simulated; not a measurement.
{"formula": "Ru2MnAl", "space_group": "Fm-3m", "property": "magnetic ground state among collinear orders", "method": {"name": "r²SCAN", "program": "dft", "known_error": "On metals of V to Ni other than oxides and halides in our tests, it told rightly whether a magnet has a net moment or is an antiferromagnet in 82 of 96, made strong magnets' net moments 14% too large on average, and gave moments to 13 of 22 that have no magnetic order. Its competing phases and elements may have used one too. Put on one zero, their energies agreed within 0.13 meV per atom in nine of ten, but about one magnetic run in fifty ended in another state."}, "notes": ["The moments are spins alone, and a site's is that within a sphere whose radius is about 0.4 of its atom's shortest bond.", "Plain r²SCAN's moments in the antiferromagnetic metals that we tested were about right where the measured ones are large, but 1 to 2 μB too high where those are about 2 μB or less. Plain r²SCAN also gives moments, small or large, to many metals that have no magnetic order."], "caution": "Some of these results are doubtful; see the notes after them.", "structure": {"cell": {"a": 5.946}, "sites": [["Ru", "8c", 0.25, 0.25, 0.25], ["Mn", "4a", 0, 0, 0], ["Al", "4b", 0.5, 0.5, 0.5]], "relaxed_in": "r²SCAN", "starting_structure": "a calculated one from the Open Quantum Materials Database"}, "values": {"magnetic_order": "antiferromagnetic", "kind_of_order_is_decided_in_this_method": true, "net_moment_μB_per_formula_unit": 0.0, "site_moments_μB": {"Ru": [0.05, -0.05], "Mn": [2.97, -2.97]}, "list_of_orders": [{"order": "the ground state's order (spins opposed in half of the Mn–Mn pairs at 4.21 Å and all at 5.95 Å)", "energy_meV_per_magnetic_atom": -69}, {"order": "spins opposed in 2/3 of the Mn–Mn pairs at 4.21 Å and 1/3 at 5.95 Å", "energy_meV_per_magnetic_atom": -55}, {"order": "spins opposed in 2/3 of the Mn–Mn pairs at 4.21 Å and none at 5.95 Å", "energy_meV_per_magnetic_atom": -43}, {"order": "parallel spins", "energy_meV_per_magnetic_atom": 0}]}, "ground_state": {"method": "r²SCAN", "program": "dft", "energy_above_hull_meV_per_atom": 0}, "notes_on_the_results": {"notes": ["By their coarse meshes of k-points, the list's energies can be several meV off.", "Spins are opposed in half of the Mn–Mn pairs at 4.20 Å and in all at 5.95 Å. The spins form alternating (111) layers, 3.4 Å apart.", "This is the lowest state found from six collinear starts. The list's distances and energies, per Mn, are from rougher runs with fewer k-points, on the structure relaxed from parallel spins. With the two compared states relaxed and with the full k-points, this state lies 68 meV per Mn below parallel spins. The list leaves out the state without moments, which lies at +1538."]}}